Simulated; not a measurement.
{"formula": "CoP2", "space_group": "P2_1/c", "property": "self-trapping of a carrier as a small polaron", "of": {"carrier": "hole"}, "method": {"name": "r²SCAN supercell at one k-point, searched from several distortions in PBEsol, with the carrier's self-interaction avoided by taking its energy from an orbital of the distorted, neutral cell and its forces from a run with a twentieth of it", "program": "VASP 6.6.1, with our DFT code for the permittivities", "known_error": "In 34 cases in oxides and halides, of which only three were free holes, it agreed with measurement on whether a carrier traps itself."}, "caution": "The crystal's structure or ground state is in some doubt; see the notes after the results.", "values": {"trapping_energy_eV": 0.0}, "structure": {"cell": {"a": 5.519, "b": 5.523, "c": 5.586, "beta": 114.34}, "sites": [["Co", "4e", 0.2279, 0.0019, 0.2123], ["P", "4e", 0.1607, 0.1279, 0.8187], ["P", "4e", 0.3424, 0.6262, 0.1327]], "relaxed_in": "r²SCAN", "starting_structure": "a measured one from the Crystallography Open Database"}, "ground_state": {"method": "r²SCAN", "program": "our DFT code", "energy_above_hull_meV_per_atom": 0, "magnetic_order": "none"}, "notes_on_the_results": {"notes": ["The supercell has 72 atoms, and its images lie 10.2 Å apart. In that cell, at one mean-value k-point, away from Γ, VASP relaxed five starting distortions with PBEsol, in which none bound the hole, and then the likeliest of them with r²SCAN. In r²SCAN, at that k-point, the undistorted cell's highest filled orbital is 57% on Co and 43% on P, counting only what lies within spheres about the atoms.", "No self-trapped hole was found. From the likeliest starting structure it spread too far to count as localised in both functionals, even when the forces that it exerts on the atoms were artificially increased. So the trapping energy is given as 0. A large polaron, wider than the cell, isn't ruled out.", "A starting distortion around a single atom was calculated for Co and P. Co is kept low-spin, though a hole may really make it high-spin.", "The remaining notes are on the crystal's structure and ground state.", "Learned potentials relaxed some other structures of this formula and put them higher, and DFT didn't calculate them, so one may still be lower.", "At its size, the gap in r²SCAN is typically 20 to 40% too narrow, by our tests, and can be under half the real one."]}, "run_times": {"this_property": ["Our DFT code, r²SCAN single point (12 atoms, 60 k-points): 7 s on 4 vCPUs (AMD EPYC).", "Our DFT code, r²SCAN DFPT Γ-point phonons, permittivity and Born charges with their ground state (12 atoms, 252 k-points, further k-points of its own for the field's response): 74 s on 16 vCPUs (AMD EPYC)."]}}